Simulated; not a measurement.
{"formula": "LaNi4Ga6", "space_group": "P-6m2", "property": "Bader charges", "method": {"name": "r²SCAN, with Bader's analysis of the density", "program": "our DFT code", "known_error": "In our tests on over 100 crystals, our DFT code's and VASP's mean charges of an element differed by 0.01 e in the median, and by about 0.3 e at most, in perchlorates, where our DFT code's match a calculation with all the electrons."}, "notes": ["Sites are numbered by element in the order of the structure's list, and are given only where an element's atoms differ by 0.05 e or more.", "A Bader charge is not an oxidation state: in a salt it's usually smaller, and in an alloy it also counts how the atoms share the space.", "Our own script averages the atoms' charges, and gives any maximum of the density on a bond between two like atoms of a non-metal or metalloid to those atoms.", "Electrons between the atoms, as in an electride, count as an atom's unless the density has a maximum there."], "values": {"mean_charges_e": {"La": 1.5, "Ni": -0.56, "Ga": 0.12}, "charges_of_unlike_sites_e": {"Ni1": -0.7, "Ni2": -0.51, "Ga1": 0.2, "Ga2": 0.04}, "mean_basin_volumes_Å3": {"La": 20.9, "Ni": 14.1, "Ga": 14.7}}, "structure": {"cell": {"a": 6.918, "c": 3.981}, "sites": [["La", "1a", 0, 0, 0], ["Ni", "1c", "1/3", "2/3", 0], ["Ni", "3k", 0.7882, 0.2118, 0.5], ["Ga", "3j", 0.5347, 0.4653, 0], ["Ga", "3k", 0.2011, 0.7989, 0.5]], "relaxed_in": "r²SCAN", "starting_structure": "a calculated one from the Alexandria database"}, "ground_state": {"method": "r²SCAN", "program": "our DFT code", "energy_above_hull_meV_per_atom": 51, "magnetic_order": "none"}, "run_times": {"this_property": ["Our DFT code, r²SCAN single point with Bader charges (11 atoms, 637 k-points): 58 s on 4 vCPUs (AMD EPYC)."]}}